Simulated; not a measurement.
{"formula": "Na4Rh3IrS8", "space_group": "R-3m", "property": "electric field gradients and quadrupole couplings", "method": {"name": "r²SCAN", "program": "dft", "known_error": "These runs use's own PAW data, which differ from the ground state's."}, "notes": ["The gradients are for atoms at rest. Vzz is the tensor's principal value of largest size. A coupling is the size of eQVzz/h, for the isotope's tabulated quadrupole moment Q (Stone, IAEA, INDC(NDS)-0833, 2021). A site's number counts its element's sites in the structure's order.", "Spin–orbit coupling is left out, which can move the gradients at and beside Ir. In our tests it moved some heavy elements' by next to nothing, and Bi's in Bi₂Se₃ by over half."], "values": {"sites": {"Na1": {"Vzz_1e21_V_per_m2": -0.128, "asymmetry": 0.0, "isotope": "23Na", "quadrupole_coupling_size_MHz": 0.322, "highest_NQR_line_MHz": 0.161}, "Na2": {"Vzz_1e21_V_per_m2": -0.185, "asymmetry": 0.01, "isotope": "23Na", "quadrupole_coupling_size_MHz": 0.465, "highest_NQR_line_MHz": 0.232}, "Rh": {"Vzz_1e21_V_per_m2": 3.46, "asymmetry": 0.11}, "Ir": {"Vzz_1e21_V_per_m2": 9.57, "asymmetry": 0.0, "Vzz_axis": "along c", "isotope": "191Ir", "quadrupole_coupling_size_MHz": 189, "highest_NQR_line_MHz": 94.4}, "S1": {"Vzz_1e21_V_per_m2": -3.8, "asymmetry": 0.0, "isotope": "33S", "quadrupole_coupling_size_MHz": 6.38, "highest_NQR_line_MHz": 3.19}, "S2": {"Vzz_1e21_V_per_m2": -4.34, "asymmetry": 0.26, "isotope": "33S", "quadrupole_coupling_size_MHz": 7.28, "highest_NQR_line_MHz": 3.68}}}, "structure": {"cell": {"a": 7.237, "c": 18.708}, "sites": [["Na", "3a", 0, 0, 0], ["Na", "9e", 0.5, 0, 0], ["Rh", "9d", 0.5, 0, 0.5], ["Ir", "3b", 0, 0, 0.5], ["S", "6c", 0, 0, 0.2306], ["S", "18h", 0.1665, 0.8335, 0.5633]], "relaxed_in": "r²SCAN", "starting_structure": "a calculated one from the Alexandria database"}, "ground_state": {"method": "r²SCAN", "program": "dft", "energy_above_hull_meV_per_atom": 11, "magnetic_order": "none"}, "notes_on_the_results": {"notes": ["By Löwdin's projections in the DFT code, Ir's d orbitals hold 7.84 electrons, and dxy + dx²−y² − (dxz + dyz)/2 − dz² is −0.09, with z along the axis of Vzz. These counts move charge from anions to cations, so they compare only between sites with like neighbours, and to about 0.03 electron. A positive imbalance makes Vzz more positive, but uneven p orbitals, which aren't counted, often outweigh it.", "The gradient at Ir is less sure than the known error says.", "The remaining notes are on the crystal's structure and ground state.", "At its size, the gap in r²SCAN is typically 20 to 40% too narrow, by our tests, and can be under half the real one."]}, "run_times": {"this_property": ["r²SCAN single point with electric field gradients (16 atoms, 5×5×5 k-mesh): 16 s on 4 vCPUs (Intel Xeon).", "r²SCAN single point (16 atoms, 5×5×5 k-mesh): 28 s on 4 vCPUs (Intel Xeon).", "Together these used 2.9 vCPU-minutes."]}}